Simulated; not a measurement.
{"formula": "Tc", "space_group": "P6_3/mmc", "property": "sound speeds, the Debye temperature, and rough estimates of the thermal conductivity", "method": {"name": "Christoffel's equation for sound, starting from the crystal as relaxed in AM05", "program": "VASP 6.6.1", "run_in": "AM05", "by_quantity": ["Debye temperature, longitudinal speed of sound, transverse speed of sound: AM05, from the elastic constants"], "in_general": "The elastic constants, from strained cells in the ground state's own method, give the speeds and the Debye temperature. Cahill's model gives the conductivity of a glass, and Slack's formula a rough one for the crystal, with no scattering calculated and the anharmonicity guessed from Poisson's ratio. In our test on 51 measured crystals, with r²SCAN's elastic constants, Slack's was typically off by a factor of 2.6, either way. The ground state's own program gives the stresses. Our own scripts fit the elastic constants to them, and apply the published formulas."}, "structure": {"cell": {"a": 2.718, "c": 4.354}, "sites": [["Tc", "2c", "1/3", "2/3", 0.25]], "relaxed_in": "AM05", "starting_structure": "a measured one from the Crystallography Open Database"}, "values": {"longitudinal_sound_speed_of_a_polycrystal_in_km/s": 6.74, "shear_sound_speed_of_a_polycrystal_in_km/s": 3.6, "Debye_mean_of_the_sound_speeds_in_km/s": 4.01, "highest_sound_speed_in_any_direction_in_km/s": 7.17, "lowest_sound_speed_in_any_direction_in_km/s": 3.46, "acoustic_impedance_of_a_polycrystal_in_MRayl": 78.7, "Debye_temperature_from_the_elastic_constants_in_K": 497, "least_lattice_thermal_conductivity_at_300_K_by_Cahill's_model_in_W/(m_K)": 1.12, "lattice_thermal_conductivity_at_300_K_by_Slack's_formula_in_W/(m_K)": null}, "notes_on_the_results": {"notes": ["Sound, from the elastic constants by VASP's AM05: in a polycrystal 6.74 km/s lengthwise and 3.60 in shear, from a bulk modulus of 329 GPa, a shear modulus of 151 GPa and a density of 11.67 g/cm³. Its acoustic impedance is 78.7 MRayl.", "The three waves' speeds in km/s are 6.78, 3.49 and 3.46 along a; 7.17, 3.46 and 3.46 along c. Over all directions they range from 3.46 to 7.17.", "Debye temperature: 497 K, from a mean speed of 4.01 km/s, which is over the single crystal's directions and weights the slowest waves most.", "Cahill's model gives 1.12 W/(m K) at 300 K for the conductivity that its lattice would have as a glass, which is roughly the least that it could have.", "In AM05 it is a metal, whose electrons carry and scatter heat, so Slack's estimate is left out."]}, "run_times": {"this_calculation": ["The learned potential PET-OMat, finite-difference Hessian to precondition DFT's relaxation, 4 runs (2 atoms): 1 to 9 s each on 4 vCPUs (AMD EPYC), summing to 19 s.", "VASP, AM05 relaxation in a fixed cell for the elastic constants, 4 runs (2 atoms, 17,100 k-points): from 53 s (1 step) to 27 min (9 steps) on 16 vCPUs (AMD EPYC), summing to 44 min.", "Together these used 12 vCPU-hours."]}}